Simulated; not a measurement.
{"formula": "FeO", "space_group": "P2_1/m", "property": "the elastic constants, and the bulk, shear and Young's moduli", "method": {"name": "small strains, starting from the crystal as relaxed in optB86b-vdW", "program": "VASP 6.6.1", "run_in": "optB86b-vdW", "as_run": ["VASP strained the relaxed crystal, in optB86b-vdW."], "in_general": "The cell is strained slightly along each independent direction, its atoms are relaxed, and the elastic constants are read from the stresses, in the ground state's own method and magnetic order. The moduli are Hill's means for a dense polycrystal at 0 K. They say how a perfect crystal gives at first, and nothing of when it yields or breaks. Our DFT code, VASP or ABINIT gives the forces and stresses, and our own scripts fit the constants to them. Outside our DFT code they also relax the atoms, and they correct VASP's stress for its cutoff.", "caveats": ["The ground state's runs didn't search the filling of the open d or f shell, so a state of lower energy, perhaps with a gap, may have been missed.", "Real wüstite lacks some of its Fe. This is ideal FeO, starting from the slightly rhombohedral cell that was measured at 10 K."]}, "notes": ["VASP strained the relaxed crystal, in optB86b-vdW."], "values": {"bulk_modulus_in_GPa": null, "shear_modulus_in_GPa": null, "Young's_modulus_in_GPa": null}, "structure": {"cell": {"a": 3.011, "b": 2.919, "c": 4.352, "beta": 96.33}, "sites": [["Fe", "2e", 0.2001, 0.25, 0.2149], ["O", "2e", 0.2845, 0.25, 0.7246]], "relaxed_in": "optB86b-vdW", "starting_structure": "a measured one from the Crystallography Open Database"}, "notes_on_the_results": {"notes": ["Stiffness: no result. A strained cell's calculation didn't finish."]}, "run_times": {"this_calculation": ["The learned potential PET-OMat, finite-difference Hessian to precondition DFT's relaxation, 5 runs (8 atoms): 9 to 10 s each on 4 vCPUs (AMD EPYC), summing to 48 s.", "VASP, optB86b-vdW relaxation in a fixed cell for the elastic constants, 4 runs (8 atoms, 4,048 k-points, spin-polarised, 3 steps): 1.9 to 3.5 h each on 16 vCPUs, summing to 9.4 h.", "VASP, optB86b-vdW relaxation in a fixed cell for the elastic constants, unfinished (8 atoms, 4,048 k-points, spin-polarised): 8.3 h on 16 vCPUs (AMD EPYC).", "Together these used 284 vCPU-hours."]}}